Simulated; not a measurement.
{"material": "A free film of wurtzite (P6₃mc) ZnO with (0001) faces, 7 layers of cations thick, in a 2×2 cell, at its crystal's own lattice, with 2 × (OH⁻ added on the polarisation's positive face and H⁺ added on its negative one) in the cell, doped with 1 × (1 Ca for Zn) in the cell", "series": ["A free film of wurtzite (P6₃mc) ZnO with (0001) faces, 7 layers of cations thick, in a 2×2 cell, at its crystal's own lattice, with 2 × (OH⁻ added on the polarisation's positive face and H⁺ added on its negative one) in the cell, doped with 1 × (a dopant's neutral group) in the cell. What changes is the dopant."], "method": "Plane-wave PAW DFT in VASP 6.6.1, with static nuclei and a 600 eV cutoff, on a neutral periodic film of Zn27CaO30H4 with 14 Å of vacuum and a dipole correction. It was cut from the crystal's r²SCAN+rVV10 structure (indexed on a cell of 3.231, 3.231 and 5.200 Å at 90.0°, 90.0° and 120.0°), with a face of 6.461 × 6.461 Å at 60.0°. Energies are on a 3×3 k-mesh. Levels are on a 3×3 one with Γ, which can miss a band's edge, and so are HSE06's energies, as differences from r²SCAN+rVV10's. One-shot HSE06 is HSE06's energy and levels on r²SCAN+rVV10's orbitals, without self-consistency. There is no vibrational energy, substrate or electrode. The cell has 28 cation sites, 4 in each layer, so the dopants aren't dilute. At each depth the learned potential PET-MAD, with an electrostatic term of ours, searched their sites and surroundings, from the undoped film's r²SCAN+rVV10 structure. The dopants stay in the named layers of cations, or for an anion beside them, and anything that only balances their charge may lie about a layer further. The middle is only 3 layers under a face's, so it isn't the bulk. The faces' water and hydroxyls start as in the undoped film. Their protons may move, and their O may be replaced or taken, but they weren't otherwise searched again. A vacancy is the undoped film's site that ends empty, so one at an adsorbed water's or hydroxyl's place means that this has filled the vacancy in the lattice. r²SCAN+rVV10 relaxed the lowest few, with every atom free and steps from PET-MAD, and the other functionals' values are single points on the lowest that keeps the phase, or failing that the lowest. For the solution energy the undoped film takes up 1 cation of rock-salt CaO and gives off 1 cation of wurtzite ZnO. By our own mark, a doped film keeps its phase if the bonds of the half of its cations that lie furthest from the dopants are, as vectors, within 0.16 Å of the undoped film's on average.", "known_errors": ["r²SCAN+rVV10's segregation energies, against 4 estimated from annealed surfaces (Y in ZrO2 and Al2O3, Ca in MgO and Mg in Al2O3): 143% off on average (our mark is 50%), and 3 are too large in size; 4 of 4 have the right sign. This missed our marks. Their trends across dopants, and the solution energies, are unchecked.", "The crystals' ionisation energies in HSE06, one-shot or self-consistent, against 9 from photoemission on oxides and GaN: 7% off on average (our mark is 10%), and 3 are too large in size; the changes between them are 71% off (mark 50%), and 24 of 27 go the right way. This missed our marks.", "A search with twice the effort, from another seed, found a lower form, by over 0.05 eV a cell, in 3 of 35 of the dopants' depths that keep their phase. The largest gain was 1.05 eV a cell, or 70% of their mean solution energy.", "With hydrogen on the faces, the levels depend on which of several nearly tied arrangements is lowest. In 33 of our first 94 watered films with several forms, those within 0.1 eV of each other differed by over 0.5 eV in the vacuum's step, and by up to 1.9 eV, or 30% of an ionisation energy.", "In PBEsol, Quantum ESPRESSO's energies for each area differ from VASP's by 1.1% on average, in 82 of our bare films.", "On average over the 27 of our bare ZnO films that had both, one-shot HSE06 differs from self-consistent HSE06 by 0.4% in the energy for each area, +0.32 eV (+5.0%) in the ionisation energy and +0.09 eV (+3.4%) in the gap.", "A dopant's own empty level may be further off. One-shot gaps are wider than self-consistent ones by 10% in TiO2, 32% in CeO2, and within 5% of them in our other compounds that had both.", "A doped film often has several nearly tied forms, and which is lowest can change the vacuum's step by 1 eV, or as much as its whole size."], "thickness_at_the_crystal's_density_nm": 1.82, "the_polarisation's_positive_face": "top", "segregation_energy_eV_per_Ca": {"about": "The film's energy with the dopants there, over that with them in its middle.", "in the top layer": {"r²SCAN+rVV10": -1.249, "r²SCAN": -1.234, "PBEsol": -1.148, "LDA": -1.159, "one-shot HSE06": -1.236, "methods_agree_on_the_sign": "yes"}, "in the bottom layer": {"r²SCAN+rVV10": -0.189, "r²SCAN": -0.168, "PBEsol": -0.146, "LDA": -0.163, "one-shot HSE06": -0.135, "methods_agree_on_the_sign": "yes"}}, "about_the_edges": "Against the vacuum beside each face. The film's own edges are its last filled and first empty levels, wherever in the film they lie.", "the_undoped_film's_own_edges_eV": {"r²SCAN+rVV10": {"top": {"ionisation_energy": 4.25, "electron_affinity": 3.02}, "bottom": {"ionisation_energy": 4.67, "electron_affinity": 3.44}, "gap": 1.23}, "one-shot HSE06": {"top": {"ionisation_energy": 5.31, "electron_affinity": 2.73}, "bottom": {"ionisation_energy": 5.73, "electron_affinity": 3.14}, "gap": 2.58}}, "about_the_sites": "Coordinations are Hoppe's effective ones, with their weighted bond lengths, and charges are Bader's.", "with_the_dopants": {"in the top layer": {"search": "PET-MAD relaxed 352 starts, of which 0 left the phase, and r²SCAN+rVV10 relaxed 3. Of PET-MAD's starts, 2 came from the forms that like dopants or hosts take. The others ended +0.00 and +0.05 eV from this one.", "r²SCAN+rVV10_change_in_the_bonds_far_from_them_A": 0.0, "that_change_in_each_layer_from_the_top_A": [0.34, 0.06, 0.02, 0.01, 0.0, 0.0, 0.0], "solution_energy_eV_per_Ca": {"r²SCAN+rVV10": -0.462, "r²SCAN": -0.474, "PBEsol": -0.51, "LDA": -0.551, "one-shot HSE06": -0.494, "methods_agree_on_the_sign": "yes"}, "change_from_the_undoped_film_in_the_top's_vacuum_over_the_bottom's_eV": {"r²SCAN+rVV10": 0.41, "r²SCAN": 0.42, "PBEsol": 0.38, "LDA": 0.4}, "the_film's_own_edges_eV": {"r²SCAN+rVV10": {"top": {"ionisation_energy": 4.71, "electron_affinity": 3.41}, "bottom": {"ionisation_energy": 4.71, "electron_affinity": 3.41}, "gap": 1.3}, "one-shot HSE06": {"top": {"ionisation_energy": 5.77, "electron_affinity": 3.13}, "bottom": {"ionisation_energy": 5.77, "electron_affinity": 3.13}, "gap": 2.64}}, "r²SCAN+rVV10_sites": [{"what": "Ca", "depth_under_the_top_layer_A": -0.53, "coordination": 4.8, "bond_A": 2.292, "bader_charge_e": 1.6}]}, "in the middle": {"search": "PET-MAD relaxed 176 starts, of which 0 left the phase, and r²SCAN+rVV10 relaxed 2. Of PET-MAD's starts, 2 came from the forms that like dopants or hosts take. The others ended +0.06 eV from this one.", "r²SCAN+rVV10_change_in_the_bonds_far_from_them_A": 0.02, "that_change_in_each_layer_from_the_top_A": [0.02, 0.04, 0.09, 0.12, 0.05, 0.02, 0.01], "solution_energy_eV_per_Ca": {"r²SCAN+rVV10": 0.787, "r²SCAN": 0.76, "PBEsol": 0.638, "LDA": 0.607, "one-shot HSE06": 0.742, "methods_agree_on_the_sign": "yes"}, "change_from_the_undoped_film_in_the_top's_vacuum_over_the_bottom's_eV": {"r²SCAN+rVV10": -0.19, "r²SCAN": -0.19, "PBEsol": -0.15, "LDA": -0.16}, "the_film's_own_edges_eV": {"r²SCAN+rVV10": {"top": {"ionisation_energy": 4.27, "electron_affinity": 2.87}, "bottom": {"ionisation_energy": 4.88, "electron_affinity": 3.48}, "gap": 1.4}, "one-shot HSE06": {"top": {"ionisation_energy": 5.32, "electron_affinity": 2.57}, "bottom": {"ionisation_energy": 5.93, "electron_affinity": 3.17}, "gap": 2.75}}, "r²SCAN+rVV10_sites": [{"what": "Ca", "depth_under_the_top_layer_A": 7.81, "coordination": 4.0, "bond_A": 2.164, "bader_charge_e": 1.52}]}, "in the bottom layer": {"search": "PET-MAD relaxed 350 starts, of which 0 left the phase, and r²SCAN+rVV10 relaxed 2. Of PET-MAD's starts, 2 came from the forms that like dopants or hosts take. The others ended +0.07 eV from this one.", "r²SCAN+rVV10_change_in_the_bonds_far_from_them_A": 0.0, "that_change_in_each_layer_from_the_top_A": [0.0, 0.0, 0.0, 0.01, 0.02, 0.03, 0.27], "solution_energy_eV_per_Ca": {"r²SCAN+rVV10": 0.598, "r²SCAN": 0.592, "PBEsol": 0.492, "LDA": 0.444, "one-shot HSE06": 0.607, "methods_agree_on_the_sign": "yes"}, "change_from_the_undoped_film_in_the_top's_vacuum_over_the_bottom's_eV": {"r²SCAN+rVV10": 0.04, "r²SCAN": 0.04, "PBEsol": 0.04, "LDA": 0.03}, "the_film's_own_edges_eV": {"r²SCAN+rVV10": {"top": {"ionisation_energy": 4.26, "electron_affinity": 2.99}, "bottom": {"ionisation_energy": 4.64, "electron_affinity": 3.37}, "gap": 1.26}, "one-shot HSE06": {"top": {"ionisation_energy": 5.31, "electron_affinity": 2.7}, "bottom": {"ionisation_energy": 5.69, "electron_affinity": 3.08}, "gap": 2.61}}, "r²SCAN+rVV10_sites": [{"what": "Ca", "depth_under_the_top_layer_A": 15.91, "coordination": 3.9, "bond_A": 2.17, "bader_charge_e": 1.55}]}}, "r²SCAN+rVV10_structure_with_the_dopants_in_the_top_layer": {"cell_A": [[6.461, 0.0, 0.0], [3.231, 5.596, 0.0], [0.0, 0.0, 33.7]], "fractional_positions": {"H": "0.0544 0.2849 0.7917; 0.3762 0.4130 0.7765; 0.3346 0.8434 0.2083; 0.8342 0.3438 0.2083", "O": "0.0630 0.3675 0.7686; 0.4722 0.4586 0.7607; 0.8467 0.8459 0.7079; 0.3363 0.8503 0.7033; 0.8292 0.3332 0.6972; 0.3222 0.3353 0.6948; 0.1640 0.6833 0.6247; 0.6690 0.6811 0.6244; 0.6704 0.1654 0.6231; 0.1649 0.1692 0.6214; 0.3321 0.3445 0.5466; 0.8295 0.3444 0.5461; 0.3358 0.8383 0.5457; 0.8351 0.8397 0.5457; 0.1656 0.1743 0.4690; 0.6649 0.1741 0.4687; 0.1660 0.6735 0.4684; 0.6661 0.6740 0.4683; 0.8323 0.3395 0.3915; 0.3317 0.8406 0.3914; 0.3317 0.3396 0.3910; 0.8318 0.8403 0.3909; 0.6641 0.6721 0.3139; 0.1639 0.1722 0.3138; 0.1658 0.6740 0.3136; 0.6655 0.1743 0.3135; 0.3324 0.8417 0.2369; 0.8324 0.3417 0.2369; 0.8334 0.8428 0.2364; 0.3334 0.3429 0.2363", "Ca": "0.6869 0.6384 0.7379", "Zn": "0.1546 0.1817 0.7178; 0.1948 0.6558 0.7170; 0.6466 0.1909 0.7158; 0.8353 0.8410 0.6474; 0.3376 0.8452 0.6446; 0.8318 0.3420 0.6402; 0.3302 0.3398 0.6374; 0.1645 0.6797 0.5662; 0.6669 0.6778 0.5659; 0.6685 0.1712 0.5649; 0.1656 0.1727 0.5635; 0.3320 0.3419 0.4881; 0.8307 0.3418 0.4877; 0.8330 0.8398 0.4875; 0.3333 0.8390 0.4875; 0.1655 0.1737 0.4107; 0.6645 0.1730 0.4103; 0.6657 0.6736 0.4101; 0.1650 0.6728 0.4101; 0.8307 0.3383 0.3333; 0.3304 0.8388 0.3333; 0.3327 0.3411 0.3326; 0.8328 0.8415 0.3325; 0.6763 0.6856 0.2564; 0.1764 0.1858 0.2563; 0.1547 0.6640 0.2543; 0.6545 0.1642 0.2543"}}, "run_times": ["a crystal's r²SCAN+rVV10 relaxation in VASP, with steps from PET-MAD, 2 runs (2 to 4 atoms): 283 to 430 s each on 8 vCPUs (AMD EPYC).", "a search of the faces with the learned potential PET-MAD, 4 runs (14 to 62 atoms): 244 to 368 s each on 16 vCPUs (AMD EPYC).", "a film's r²SCAN+rVV10 relaxation in VASP, with steps from PET-MAD, 10 runs (62 atoms): 1,191 to 2,261 s each on 32 vCPUs (AMD EPYC, Intel Xeon).", "a search of the dopants' sites with the learned potential PET-MAD, 10 runs (62 atoms): 63 to 158 s each on 32 vCPUs (AMD EPYC, Intel Xeon).", "a search of the dopants' sites with the learned potential PET-MAD, 3 runs (62 atoms): 50 to 77 s each on 8 vCPUs (AMD EPYC).", "a film's single points in VASP, in r²SCAN+rVV10, r²SCAN, PBEsol and the LDA, with Bader's charges by critic2, 4 runs (62 atoms): 1,488 to 2,905 s each on 32 vCPUs (AMD EPYC, Intel Xeon).", "a film's one-shot HSE06 single point in VASP, after one in r²SCAN+rVV10, 4 runs (62 atoms): 1,464 to 2,184 s each on 32 vCPUs (AMD EPYC).", "a crystal's single points in VASP, in r²SCAN+rVV10, r²SCAN, PBEsol and the LDA, with Bader's charges by critic2 (16 atoms): 358 s on 16 vCPUs (Intel Xeon).", "a crystal's one-shot HSE06 single point in VASP, after one in r²SCAN+rVV10 (16 atoms): 521 s on 16 vCPUs (AMD EPYC).", "a crystal's single points in VASP, in r²SCAN+rVV10, r²SCAN, PBEsol and the LDA, with Bader's charges by critic2, 2 runs (2 to 4 atoms): 212 to 258 s each on 8 vCPUs (AMD EPYC).", "a crystal's one-shot HSE06 single point in VASP, after one in r²SCAN+rVV10, 2 runs (2 to 4 atoms): 258 to 370 s each on 8 vCPUs (AMD EPYC)."]}